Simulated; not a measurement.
{"formula": "Ba2CaWO6", "space_group": "I4/m", "property": "point defect", "of": {"defect": "Tm on Ca's site"}, "method": {"name": "r²SCAN supercell at one k-point, searched from several starting structures in PBEsol, corrected for its size, and set against HSE06's band edges, with the 4f electrons of Tm held in the core, as many as Tm³⁺ has", "program": "VASP 6.6.1, with our DFT code for the band edges and the permittivity, and pydefect 0.10.1 for the correction", "known_error": "This sort of defect wasn't checked systematically, but donors' levels deeper than 0.1 eV were 0.4 eV from measured ones on average, and anion vacancies' 0.6 eV; any level at which the 4f shell of Tm gains or loses an electron is missing, and so is any charge that needs one; formation energies were 0.5 eV off for Schottky and Frenkel pairs, nearly all in halides, and a like calculation of neutral oxygen vacancies was 0.8 eV off."}, "notes": ["Charges from +1 to −1 were calculated, in a supercell of 60 atoms whose images lie 10.3 Å apart. There, at one mean-value k-point, away from Γ, VASP relaxed ten defect structures with PBEsol, and then, with r²SCAN, the best at each charge that the defect held. A relaxation stops, often at its first step in the second functional, once it is predicted to gain under 4 meV more in the first or 8 meV in the second, and that gain is counted. One that runs out of steps may have up to 50 meV left. The size correction (after Kumagai and Oba) uses a static permittivity of 24 to 27 by axis.", "Only the nearest neighbours are listed, so longer bonds may be left out. In such a compound of W, HSE06's gap may be too wide as well as too narrow, and the levels' depths err with it. The edges' error also passes into the formation energies of charged states, and of those with a shallow or localised carrier.", "The remaining notes are on the crystal's structure and ground state.", "In a wide-gap oxide of Ti, V, Nb, Ta, Mo or W, the gap in r²SCAN is typically 0 to 15% below the measured edge of absorption, by our tests."], "caution": "Some of these results are doubtful; see the notes after them.", "structure": {"cell": {"a": 5.928, "c": 8.44}, "sites": [["Ba", "4d", 0, 0.5, 0.25], ["Ca", "2a", 0, 0, 0], ["W", "2b", 0, 0, 0.5], ["O", "4e", 0, 0, 0.2716], ["O", "8h", 0.2442, 0.2998, 0]], "relaxed_in": "r²SCAN", "starting_structure": "a measured one from the Crystallography Open Database"}, "values": {"host_band_gap_eV": 4.33, "stable_charges": [1, 0], "further_charges_may_be_stable": true, "transition_levels": [{"charges": "+1/0", "above_valence_band_eV": 3.97, "below_conduction_band_eV": 0.36, "kind": "electron localised at the defect"}], "formation_energy_with_fermi_level_at_valence_band_top_eV": {"+1": -3.95, "0": 0.01}, "formation_energy_with_fermi_level_in_mid_gap_eV": -1.79, "growth_for_these_energies": {"favours_the_defect": "most", "chemical_potentials_from_elements_at_0_K_eV": {"Tm": -4.14, "Ca": -2.9}, "in_equilibrium_with": ["elemental W", "solid Ba₃Tm₂WO₉ (structure by analogy)", "solid Ba₆Tm₂W₃O₁₈ (structure by analogy)"]}, "unpaired_electrons_outside_4f_shells": {"+1": 0, "0": 1}, "capture_of_a_carrier": {"charge_before": 0, "captures": "hole", "zero_phonon_line_eV": 3.97, "relaxation_energy_eV": 0.82, "mean_phonon_energy_meV": 81, "huang_rhys_factor": 10.2, "classical_barrier_to_nonradiative_capture_eV": 3.0, "emission_peak_if_radiative_eV": 3.14, "emission_width_at_300_K_eV": 0.63}}, "ground_state": {"method": "r²SCAN", "program": "our DFT code", "energy_above_hull_meV_per_atom": 0, "magnetic_order": "none"}, "notes_on_the_results": {"notes": ["Aligned by the mean electrostatic potential, HSE06's valence-band top lies 0.72 eV below r²SCAN's, and its conduction-band bottom 0.35 eV above r²SCAN's, whose gap is 3.25 eV with the supercell's settings. These values leave out spin–orbit coupling, which narrows the ground state's gap by 0.02 eV. Unless it is said below, a deep level stays put while those edges move, so its depth changes by that edge's shift.", "At the level (+1/0) the electron is localised on a single W (one with 6 O neighbours). Its energy is taken from the orbital that it fills, in the distorted cell with that orbital empty, since r²SCAN would spread it out, and moves with the conduction-band bottom from r²SCAN to HSE06. It isn't known whether the defect can turn negative, since no starting structure put a second electron into the first one's distortion.", "At a charge of +1, it has 6 O at 2.21 Å, where Ca had 6 O at 2.29 Å. At a charge of 0 the defect has the localised electron. 71% of its orbital is on one W. The W's 6 bonds to O, of 1.92 to 1.99 Å, lengthen by between 0.00 and 0.07 Å.", "At a charge of 0 the defect can capture a hole from the valence-band top, which frees 3.97 eV. The atoms then move, by 2.3 amu^½ Å in mass-weighted distance, and give 0.82 eV to phonons, so the emission peaks at 3.14 eV. Of that relaxation, 0.34 eV is the correction for the cell's size, mostly for the ions' polarisation beyond it. The motion and its forces are only those within the cell. By the forces that set off that motion, the phonons' mean energy is 81 meV, and so the Huang–Rhys factor is 10. That makes the band 0.61 eV wide at half its height in the cold, and 0.63 eV at 300 K. The two states' parabolas cross 3.0 eV up, which is the classical barrier to capture without light. Any error in HSE06's gap passes into these energies. Stiff modes rule the phonons' mean energy, so the Huang–Rhys factor is a lower bound. This isn't the light of a transition within Tm's own d or f shells, which wasn't calculated. The hole is taken from its band's edge, though by this method it first traps itself in this crystal, by 0.68 eV, which would lower the zero-phonon line by as much. In our tests in GaN, this method's emission peaks were 0.15 to 0.9 eV too low.", "The 4f electrons of Tm are held in the core, so any band edge, level or trapping that they would bring is left out. At a charge of −1 the extra electrons spread widely from each of the search's usual starting structures that settled in PBEsol, whose conduction band lies too low. So four distorted starting structures were relaxed again at a k-point where that band lies 0.09 eV higher. None gave a settled structure with those electrons localised in the gap. A DX centre isn't ruled out.", "By this method an electron also traps itself in the perfect crystal, by 0.20 eV, so no more than the rest of its depth binds it to the defect.", "O₂ is taken as no richer than at 1000 K and 1 bar, and all else is at 0 K. With the Fermi level less than 3.95 eV above the valence-band top its energy is below zero, so it would form until it had pushed the Fermi level back."]}, "run_times": {"this_property": ["Our DFT code, HSE06 single point with band energies (10 atoms, 4×4×4 k-mesh, bands at 1 k-point): 28 s on 16 vCPUs (AMD EPYC).", "Our DFT code, r²SCAN single point with band energies (10 atoms, 5×5×5 k-mesh, bands at 4 k-points): 5 s on 4 vCPUs (AMD EPYC).", "Our DFT code, r²SCAN DFPT Γ-point phonons, permittivity and Born charges with their ground state (10 atoms, 4×4×4 k-mesh, further k-points of its own for the field's response): 15 s on 16 vCPUs (AMD EPYC).", "pydefect, finite-size charge corrections, 16 runs: 2 s each on 4 vCPUs (AMD EPYC), summing to 32 s.", "Its runs, timed or not, include those on the perfect crystal, and any on an element, but not those behind its hull of competing phases."]}}